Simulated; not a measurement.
{"formula": "LaRu2Ge2", "space_group": "I4/mmm", "property": "plasma frequency and Fermi velocity", "method": {"name": "r²SCAN", "program": "The DFT code and BoltzTraP2 26.3.1", "known_error": "In our tests on 28 metals, its plasma frequencies missed the measured ones by 13% in the median and were mostly too high, most of all in the magnets Fe and FeSn, at 1.7 and 2.6 times the measured."}, "notes": ["BoltzTraP2 interpolated the bands from 180 irreducible k-points. The sums over the Fermi surface are at 300 K, without spin–orbit coupling. The plasma frequency is Drude's, unscreened. All electrons are taken to have one mean free path λ, which isn't calculated. Correlations that make electrons heavier are left out."], "values": {"plasma_frequency_eV": 3.97, "rms_fermi_velocity_1e5_m_per_s": 5.49, "resistivity_times_mean_free_path_1e-16_ohm_m2": 17.8, "lowest_plasma_frequency_eV": 3.13, "highest_plasma_frequency_eV": 5.27, "resistivity_times_mean_free_path_along_best_axis_1e-16_ohm_m2": 10.6, "resistivity_times_mean_free_path_along_worst_axis_1e-16_ohm_m2": 26.9}, "structure": {"cell": {"a": 4.309, "c": 10.134}, "sites": [["La", "2a", 0, 0, 0], ["Ru", "4d", 0, 0.5, 0.25], ["Ge", "4e", 0, 0, 0.3625]], "relaxed_in": "r²SCAN", "starting_structure": "a calculated one from the Materials Project"}, "ground_state": {"method": "r²SCAN", "program": "dft", "energy_above_hull_meV_per_atom": 0, "magnetic_order": "none"}, "notes_on_the_results": {"notes": ["The plasma frequency is 3.13 eV in the ab plane and 5.27 along c, with a root mean square of 3.97.", "The resistivity times λ is 26.9 × 10⁻¹⁶ Ω m² in the ab plane and 10.6 along c, with a harmonic mean of 17.8."]}, "run_times": {"this_property": ["r²SCAN single point with band energies, 3 runs (5 atoms, 512 k-points): from 7 s (bands at 89 k-points) to 18 s (bands at 320 k-points) on 4 vCPUs, summing to 35 s.", "BoltzTraP2, band interpolation and Boltzmann transport, 2 runs (5 atoms, 5 bands): 4 s (180 irreducible k-points) and 5 s (89 irreducible k-points) on 4 vCPUs (AMD EPYC).", "Together these used 2.9 vCPU-minutes."]}}